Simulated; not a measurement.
{"formula": "BaTm2ZnO5", "space_group": "Pnma", "property": "the electronic and static permittivities, Born charges and optical vibrations at Γ", "method": {"name": "the dielectric response, starting from the crystal as relaxed in PBE", "program": "our DFT code", "run_in": "PBE", "as_run": ["Our DFT code calculated the response to a field and the vibrations at Γ by perturbation theory in PBE, for the relaxed crystal."], "by_quantity": ["birefringence: PBE, of the electrons alone, at long wavelengths; in size", "refractive index: PBE, of the electrons alone, at long wavelengths"], "in_general": "Perturbation theory gives the electronic permittivity and, except in most magnets, the Born charges. Where it can't take the ground state's functional, another stands in. Harmonic vibrations give the ions' part. Against measurements, r²SCAN's electronic permittivity was typically 5% off (HSE06's 2%), at worst 31% high or 66% low, and the top frequency 3%. Across 120 crystals, r²SCAN's static permittivity was typically 4% off below 20, and 21% above. Our DFT code gives the electrons' response and force constants. A repeat uses VASP. Our own scripts take slopes where runs give only forces or Berry phases, impose symmetry and sum rules, find the modes, and apply Gonze and Lee's formulas.", "caveats": ["Our PAW files hold the 4f electrons of Tm in the core, as those of a trivalent ion, so its 4f moments and levels are left out unless a method treats that shell by name."]}, "notes": ["Our DFT code calculated the response to a field and the vibrations at Γ by perturbation theory in PBE, for the relaxed crystal."], "structure": {"cell": {"a": 12.271, "b": 5.687, "c": 7.052}, "sites": [["Ba", "4c", 0.1018, 0.25, 0.078], ["Tm", "4c", 0.2081, 0.25, 0.6191], ["Tm", "4c", 0.4257, 0.25, 0.9004], ["Zn", "4c", 0.3501, 0.25, 0.3086], ["O", "4c", 0.3991, 0.25, 0.578], ["O", "8d", 0.0662, 0.4998, 0.6615], ["O", "8d", 0.2244, 0.5009, 0.3603]], "relaxed_in": "PBE", "starting_structure": "a measured one from the Crystallography Open Database"}, "values": {"electronic_permittivity": 4.5, "static_permittivity": 21.9, "refractive_index": 2.12, "birefringence": 0.02, "lowest_optical_vibration_at_Γ_in_cm⁻¹": 49, "highest_vibration_at_Γ_without_the_longitudinal_shift_in_cm⁻¹": 587, "highest_vibration_at_Γ_with_the_longitudinal_shift_in_cm⁻¹": 587}, "notes_on_the_results": {"notes": ["Electronic permittivity ε∞, with the ions held: 4.53 along a, 4.51 along b and 4.45 along c, with a mean of 4.50. Well below the gap and above the vibrations, the mean gives a refractive index of 2.120, and the birefringence is 0.020.", "Born charges in e, as means over directions, with their range over an element's sites: Ba +2.81, Tm +3.65 to +3.80, Zn +2.07, O −2.49 to −2.42.", "Static permittivity, with the ions free and the cell held: 20.5 along a, 23.9 along b and 21.2 along c, with a mean of 21.9. Of the 17.4 that the ions add to the mean, 2.22 comes from the vibration at 257 cm⁻¹ (kinetic energy 77% O and 13% Tm), 2.11 from that at 201 cm⁻¹ (80% O and 20% Zn) and 1.56 from that at 274 cm⁻¹ (76% O and 21% Zn). The lowest vibration that adds 0.1 or more is at 66 cm⁻¹ (67% Ba and 29% Tm), and adds 0.23. The polar vibrations' mean frequency, weighted by what each adds and taken over inverse squares, is 153 cm⁻¹.", "Optical vibrations at Γ, without the longitudinal shift, run from 49 to 587 cm⁻¹, and number 105. The lowest one's kinetic energy is 54% Tm, 19% Ba and 18% O, and the highest one's 99% O. With the field that a long polar wave brings, the polar vibrations reach 584 cm⁻¹ at most, so the highest frequency is still the 587 of one that isn't polar."]}, "run_times": {"this_calculation": ["Our DFT code, PBE DFPT Γ-point phonons, permittivity and Born charges with their ground state (36 atoms, 24 k-points, 192-point k-mesh for the field's response in a reduced basis): 33 min on 16 vCPUs (Intel Xeon)."]}}